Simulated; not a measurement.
{"formula": "Y2Pd2Ag3", "space_group": "C2/m", "property": "orbital make-up of the electronic states", "method": {"name": "r²SCAN, with Löwdin's projections of the states", "program": "our DFT code", "known_error": "In our tests on 61 crystals, our DFT code and VASP agreed within 0.05 eV on a centre and 1 point on a share nine times in ten, but another choice of orbitals often changes a share by 10 to 60% of itself, and typically moves a centre by 0.1 eV, or by 0.3 for an early metal's d and 0.7 for a metal's p."}, "notes": ["Our DFT code projects the states on free atoms' orbitals, made orthogonal by Löwdin's method, and our own script averages over energy, so counts and shares are approximate.", "A shell's centre is the mean energy of the middle 80% of its filled states, over all its element's atoms, and its marks are the means around their 10% and 90% points. Its count includes its share of the bonds, so a formally empty shell has one too.", "Energies are from the Fermi level, and states are counted down to −12 eV, or −17 for Y 4d. A shell may have gaps between its marks, so its centre is a mean and needn't be a level. Weight in a distant band can pull a mark far out, and the centre too.", "Densities of states are of both spins, and are converged to about 5%, except beside narrow peaks and in dips. Those at the Fermi level are averaged over about 0.1 eV, so beside a steep edge they take in its tail.", "The d shell of Y is wide enough to take in part of the neighbours' states, so its weight in the filled states and at the Fermi level can be too high."], "caution": "Some of these results are doubtful; see the notes after them.", "values": {"filled_shells": {"Y 4d": {"electrons_per_atom": 2.0, "centre_eV": -2.44, "lower_mark_eV": -5.2, "upper_mark_eV": -0.3}, "Pd 4d": {"electrons_per_atom": 9.3, "centre_eV": -3.28, "lower_mark_eV": -4.8, "upper_mark_eV": -2.2}, "Ag 4d": {"electrons_per_atom": 9.8, "centre_eV": -5.04, "lower_mark_eV": -6.0, "upper_mark_eV": -3.6}}, "states_at_the_fermi_level_per_eV_per_atom": 0.43, "mean_states_per_eV_per_atom_in_ranges_from_the_fermi_level": {"−1.5 to 0 eV": 0.37, "−0.3 to 0 eV": 0.42, "0 to 0.3 eV": 0.43, "0 to 1.5 eV": 0.54}, "shares_at_the_fermi_level_percent": {"Y 4d": 43, "Pd 4d": 8, "Ag 4d": 3, "the rest": 45}, "states_at_the_fermi_level_per_eV_per_atom_of_its_element": {"Y 4d": 0.65, "Pd 4d": 0.13, "Ag 4d": 0.033}}, "structure": {"cell": {"a": 9.858, "b": 4.063, "c": 7.111, "beta": 95.86}, "sites": [["Y", "4i", 0.3826, 0, 0.6679], ["Pd", "4i", 0.0965, 0, 0.6451], ["Ag", "2a", 0, 0, 0], ["Ag", "4i", 0.3065, 0, 0.1155]], "relaxed_in": "r²SCAN", "starting_structure": "a calculated one from the Alexandria database"}, "ground_state": {"method": "r²SCAN", "program": "our DFT code", "energy_above_hull_meV_per_atom": 30, "magnetic_order": "none"}, "notes_on_the_results": {"notes": ["Within 1.5 eV of the Fermi level the density of states, per eV and atom and averaged over about 0.1 eV, is highest (0.62) at +1.20 eV. Within 1.5 eV of the Fermi level it is lowest (0.31) at −1.20 eV.", "The rest of the states lies in shells that aren't named, such as most elements' outer s, or in no orbital, as between the atoms. At the Fermi level it is so large that the named shells are a poor description. Most metals' empty p shells aren't projected on, so their neighbours' counts and shares take in part of that weight."]}, "run_times": {"this_property": ["Our DFT code, r²SCAN single point with density of states (7 atoms, 500 k-points, 3,240-point k-mesh for the density of states): 39 s on 16 vCPUs (AMD EPYC)."]}}